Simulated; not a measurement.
{"formula": "Ba2CaYCo8O14", "space_group": "P1", "property": "altermagnetism and spin splitting", "method": {"name": "r²SCAN+U (U = 2.3 eV on Co)", "program": "dft", "known_error": "Its classing of a given order agreed with a second analysis for all 137 antiferromagnets in our tests, so it is as sure as the calculated order and structure."}, "notes": ["The remaining notes are on the crystal's structure and ground state.", "In our tests on oxides, the gap in r²SCAN with a U missed measured ones by 0.5 eV on average, and was about as often too wide as too narrow.", "r²SCAN+U can choose the wrong magnetic order, or give one to a crystal that really has none.", "With a U, an order of the d orbitals can distort a crystal far more than it really does."], "caution": "The crystal's structure or ground state is in some doubt; see the notes after the results.", "values": {"is_altermagnet": false, "largest_spin_moment_within_a_sphere_μB": 2.77}, "structure": {"cell": {"a": 6.273, "b": 6.333, "c": 10.253, "alpha": 89.43, "beta": 89, "gamma": 60.52}, "sites": [["Ba", "1a", 0, 0, 0], ["Ba", "1a", 0.3128, 0.3357, 0.4889], ["Ca", "1a", 0.9898, 0.0112, 0.6224], ["Y", "1a", 0.3217, 0.3372, 0.1239], ["Co", "1a", 0.3171, 0.8264, 0.3108], ["Co", "1a", 0.4728, 0.5086, 0.8075], ["Co", "1a", 0.4993, 0.0139, 0.8057], ["Co", "1a", 0.6444, 0.6763, 0.5517], ["Co", "1a", 0.6551, 0.6703, 0.0556], ["Co", "1a", 0.8118, 0.861, 0.3086], ["Co", "1a", 0.837, 0.334, 0.3076], ["Co", "1a", 0.9959, 0.4902, 0.8065], ["O", "1a", 0.1397, 0.6798, 0.2361], ["O", "1a", 0.1511, 0.6878, 0.7722], ["O", "1a", 0.1864, 0.1672, 0.2663], ["O", "1a", 0.1942, 0.1878, 0.7176], ["O", "1a", 0.3312, 0.7571, 0.496], ["O", "1a", 0.4581, 0.5479, 0.9929], ["O", "1a", 0.4908, 0.9878, 0.9968], ["O", "1a", 0.6519, 0.671, 0.7407], ["O", "1a", 0.6602, 0.6735, 0.238], ["O", "1a", 0.6757, 0.1778, 0.2261], ["O", "1a", 0.68, 0.1898, 0.7816], ["O", "1a", 0.739, 0.8963, 0.4981], ["O", "1a", 0.8293, 0.3618, 0.4955], ["O", "1a", 0.9733, 0.4567, 0.9977]], "relaxed_in": "r²SCAN+U (U = 2.3 eV on Co)", "starting_structure": "a calculated one from the Materials Project"}, "ground_state": {"method": "r²SCAN+U", "program": "dft", "energy_above_hull_meV_per_atom": 18, "magnetic_order": "antiferromagnetic"}, "notes_on_the_results": {"notes": ["In the calculated order, spins are opposed in all of the Co2–Co8 pairs at 3.05 Å and in all of the Co2–Co3 pairs at 3.05 Å. An element's sites are numbered as they come in the structure. The real crystal's pattern can be another.", "It isn't an altermagnet, since a translation takes one spin's atoms to the other's, which makes the two spins' bands the same at every k-point. None of the orders that were searched is one.", "The remaining notes are on the crystal's structure and ground state.", "The crystal's relaxation began in space group Cm with 26 atoms in the primitive cell, and didn't keep that symmetry."]}}